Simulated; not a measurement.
{"formula": "Na3Tl2AcO6", "space_group": "C2/m", "property": "relaxed structure and formation energy", "method": {"name": "r²SCAN", "program": "our DFT code", "known_error": "On oxides and halides in our tests, it missed measured formation enthalpies by 0.07 eV per atom and volumes by 1% on average."}, "notes": ["A learned potential took the relaxation's first steps, and DFT finished it. No distortion of lower symmetry was looked for, except any that an order of spins or orbitals brings, so the crystal may be unstable against one.", "The values with spin–orbit coupling rest on a further run, with no atom moved. All the others leave it out. In our tests on six compounds, our DFT code and VASP differed by 0.01 eV per atom on average in the coupling's effect on the formation energy.", "The hull is built from a list of measured and predicted phases of these elements, in the same method. Most of those were relaxed by a learned potential and then loosely by DFT, which in a few left the potential's cell as it was.", "Without spin–orbit coupling, which lowers free atoms of Tl, Pb, Bi and Po, the cohesive energy is too high.", "A label such as Na1 counts that element's sites, in the structure's order.", "The formation energy is relative to bcc Na, hcp Tl, fcc Ac and O₂ molecules.", "Our list of phases has no other structure of this formula, so none was compared.", "Actinium has no stable isotope, so this crystal is radioactive.", "With spin–orbit coupling a gap in r²SCAN is usually too narrow, so it needn't be nearer the real one than the gap without."], "structure": {"cell": {"a": 15.124, "b": 3.52, "c": 6.874, "beta": 102.91}, "sites": [["Na", "2a", 0, 0, 0], ["Na", "4i", 0.3246, 0, 0.6731], ["Tl", "4i", 0.3313, 0, 0.1592], ["Ac", "2c", 0, 0, 0.5], ["O", "4i", 0.1688, 0, 0.6097], ["O", "4i", 0.1756, 0, 0.0677], ["O", "4i", 0.4898, 0, 0.2414]], "relaxed_in": "r²SCAN", "before_relaxation": {"source": "a calculated one from the Alexandria database", "space_group": "C2/m", "cell": {"a": 15.349, "b": 3.561, "c": 6.967, "beta": 103.3}, "sites": [["Na", "2a", 0, 0, 0], ["Na", "4i", 0.3248, 0, 0.6732], ["Tl", "4i", 0.3313, 0, 0.1608], ["Ac", "2c", 0, 0, 0.5], ["O", "4i", 0.1682, 0, 0.6084], ["O", "4i", 0.1749, 0, 0.0656], ["O", "4i", 0.492, 0, 0.247]]}}, "values": {"formation_energy_eV_per_atom": -1.673, "energy_above_hull_meV_per_atom": 68, "cohesive_energy_eV_per_atom": 4.0, "band_gap_eV": 0.93, "gap_is_direct": false, "least_direct_gap_eV": 1.36, "density_g_per_cm3": 7.46, "volume_Å3_per_atom": 14.86, "magnetic_order": "none", "formation_energy_with_spin_orbit_eV_per_atom": -1.658, "band_gap_with_spin_orbit_eV": 0.8, "least_direct_gap_with_spin_orbit_eV": 1.27, "dimensions_of_bonding": 3, "is_polar": false, "nearest_neighbours_Å": {"Na–O": 2.3, "Tl–O": 2.3, "Ac–O": 2.48}, "neighbours": {"Na1": "6 O (4 at 2.45 and 2 at 2.59 Å) [NaO₆ octahedron, angles 85 to 95°]", "Na2": "6 O at 2.30 to 2.74 Å [NaO₆ octahedron, uneven bonds, angles 84 to 94°]", "Tl": "6 O (1 at 2.30, 3 at 2.34 and 2 at 2.37 Å) [TlO₆ octahedron, angles 83 to 98°]", "Ac": "6 O (4 at 2.48 and 2 at 2.50 Å) [AcO₆ octahedron, angles 84 to 96°]", "O1": "3 Na (1 at 2.30 and 2 at 2.64 Å), 2 Tl at 2.37 Å and 1 Ac at 2.50 Å", "O2": "3 Tl (1 at 2.30 and 2 at 2.34 Å) and 3 Na (2 at 2.50 and 1 at 2.59 Å)", "O3": "1 Tl at 2.34 Å, 3 Na (2 at 2.45 and 1 at 2.74 Å) and 2 Ac at 2.48 Å"}, "shortest_distances_of_other_pairs_Å": {"Na–Tl": 3.32, "Na–Na": 3.38, "Tl–Tl": 3.4, "Na–Ac": 3.44, "Ac–Ac": 3.52, "Tl–Ac": 3.52}, "lowest_mixture_of_other_formulas": [{"formula": "NaTlO2", "space_group": "R-3m", "share_of_atoms": 0.667, "formation_energy_eV_per_atom": -1.212, "structure_is_from": "the Materials Project"}, {"formula": "NaAcO2", "space_group": "I4_1/amd", "share_of_atoms": 0.333, "formation_energy_eV_per_atom": -2.798, "structure_is_by_analogy": true}], "energy_above_that_mixture_meV_per_atom": 68}, "notes_on_the_results": {"notes": ["Through its 6 O, Na1 shares edges with 6 Na, 4 Tl and 2 Ac, and corners with 2 Tl and 4 Ac. Through its 6 O, Na2 shares edges with 6 Na, 4 Tl and 2 Ac, and corners with 5 Tl and 1 Ac. Through its 6 O, Tl shares edges with 6 Na, 4 Tl and 2 Ac, and corners with 6 Na. Through its 6 O, Ac shares edges with 6 Na, 4 Tl and 2 Ac, and corners with 6 Na.", "No moments survive from a start with parallel spins.", "The band gap is indirect, from the zone-boundary point k = (0.5, 0.5, −0.5) to Γ. The least direct gap lies at Γ. Here k is in the reciprocal axes of the conventional cell.", "At its size, the gap in r²SCAN is typically 20 to 40% too narrow, by our tests, and can be under half the real one."]}, "run_times": {"relaxation_and_ground_state": ["The learned potential PET-MAD, first guess at the structure, which DFT may not use (12 atoms): 11 s on 4 vCPUs (AMD EPYC).", "Our DFT code, r²SCAN single point, 3 runs (12 atoms): from 17 s (80 k-points) to 54 s (60 k-points, spin-polarised) on 4 vCPUs (Intel Xeon), summing to 1.7 min.", "Our DFT code, r²SCAN single point (12 atoms, 288 k-points): 21 s on 16 vCPUs (Intel Xeon).", "Our DFT code, r²SCAN relaxation (12 atoms, 120 k-points, 8 steps): 28 s on 16 vCPUs (Intel Xeon).", "Our DFT code, r²SCAN single point with band energies (12 atoms, 144 k-points, bands at 205 k-points): 8 s on 16 vCPUs (AMD EPYC).", "Our DFT code, r²SCAN single point with band energies (12 atoms, 144 k-points, bands at 27 k-points): 28 s on 4 vCPUs (Intel Xeon).", "Our DFT code, r²SCAN+SOC single point with band energies, 2 runs (12 atoms, 80 k-points): 52 s (bands at 12 k-points) and 2.9 min (with a search for the band edges over many further k-points) on 16 vCPUs (Intel Xeon).", "Together these used 84 vCPU-minutes."]}}